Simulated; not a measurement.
{"formula": "InGaSeS2", "space_group": "Cmc2_1", "property": "one free layer's structure and bands, and the energy to peel it off the crystal", "method": {"name": "r²SCAN+rVV10, with HSE06 for the gap that is marked so", "program": "dft", "known_error": "In our tests its exfoliation energies lay within the wide scatter of measurements for three crystals and 35% under the one measurement for a fourth, the gaps of 11 monolayers were on average a fifth narrower than tunnelling spectra give on a substrate (which itself narrows them), and the ionisation energies of three dichalcogenides were within 0.15 eV of the usual values on a substrate, so that with the narrow gaps their affinities came out 0.4 to 0.6 eV too large, while wide-gap BN's ionisation energy was 1.5 eV too small. Those tests were all without HSE06."}, "notes": ["X lies along the layer's a, and Y along its b.", "The layer's values leave out spin–orbit coupling.", "The shortest contact between the crystal's layers is Se–S.", "The layer was relaxed with about 14 Å of vacuum between its images, keeping its symmetry, and wasn't tested for distortions or unstable vibrations. Its cell is converged to about 0.3% by its stress, with any steps made between relaxations in fixed cells.", "The space group and the ground state are the bulk crystal's, as are the sizes of the errors in the later notes, though their warnings about the method hold for the layer too.", "The remaining notes are on the crystal's structure and ground state.", "The gap in r²SCAN+rVV10 is typically 20 to 30% too narrow, by our tests."], "caution": "Some of these results are doubtful; see the notes after them.", "structure": {"free_layer": {"layer_group_in_its_standard_setting": "pm2_1n", "cell": {"a": 3.835, "b": 6.219, "gamma": 90.0}, "columns": ["element", "x", "y", "height_Å"], "atoms": [["In", 0.5, 0.5261, -1.59], ["In", 0.0, 0.0261, 1.59], ["Ga", 0.0, 0.9737, -2.581], ["Ga", 0.5, 0.4737, 2.581], ["Se", 0.5, 0.8181, -3.692], ["Se", 0.0, 0.3181, 3.692], ["S", 0.0, 0.3314, -2.773], ["S", 0.0, 0.7861, -0.568], ["S", 0.5, 0.2861, 0.568], ["S", 0.5, 0.8314, 2.773]], "relaxed_in": "r²SCAN+rVV10"}, "bulk_crystal": {"cell": {"a": 3.846, "b": 19.529, "c": 6.216}, "sites": [["In", "4a", 0, 0.1689, 0], ["Ga", "4a", 0, 0.3827, 0.0529], ["Se", "4a", 0, 0.0609, 0.7096], ["S", "4a", 0, 0.2794, 0.2396], ["S", "4a", 0, 0.3914, 0.6948]], "relaxed_in": "r²SCAN+rVV10", "starting_structure": "a calculated one, made by putting other elements into a structure from the Materials Project or the Crystallography Open Database and relaxing it with the learned potential PET-OMat"}}, "values": {"exfoliation_energy_meV_per_Å2": 17.1, "exfoliation_energy_meV_per_atom": 41, "layer_band_gap_eV": 2.49, "layer_gap_is_direct": null, "layer_least_direct_gap_eV": 2.59, "layer_least_direct_gap_at": "Γ", "layer_band_gap_hse06_eV": 2.95, "layer_ionisation_energy_eV": 6.9, "layer_electron_affinity_eV": 4.41, "layer_magnetic_order": "none", "layer_thickness_between_outermost_nuclei_Å": 7.38, "layer_strain_when_freed_percent": {"least": -0.3, "greatest": 0.1}, "layer_spacing_in_the_crystal_Å": 9.76, "shortest_contact_between_layers_Å": 3.83}, "ground_state": {"method": "r²SCAN+rVV10", "program": "dft", "energy_above_hull_meV_per_atom": 0, "magnetic_order": "none"}, "notes_on_the_results": {"notes": ["The layer's gap comes out indirect, with its valence top at a point 0.5 of the way from Γ to Y and its conduction bottom at Γ, but by under 0.1 eV, too little for the method to settle.", "In HSE06, by the DFT code, at the same positions and without spin–orbit coupling, the layer's gap is 2.95 eV, direct or nearly so. The crystal's gap in HSE06 is 2.38 eV."]}, "run_times": {"this_property": ["r²SCAN+rVV10 single point, 8 runs (10 atoms): from 16 s to 22 s (both of those: 72 k-points) on 4 vCPUs (AMD EPYC), summing to 2.5 min.", "r²SCAN+rVV10 relaxation in a fixed cell, 4 runs (10 atoms, 24 k-points, cell with vacuum): from 25 s (5 steps) to 33 s (4 steps) on 4 vCPUs (AMD EPYC), summing to 2.0 min.", "r²SCAN+rVV10 single point with band energies (10 atoms, 24 k-points, bands at 53 k-points, cell with vacuum): 17 s on 16 vCPUs (AMD EPYC).", "r²SCAN+rVV10 single point with band energies, 5 runs (10 atoms, 24 k-points, cell with vacuum): from 21 s (bands at 14 k-points) to 25 s (bands at 12 k-points) on 4 vCPUs (AMD EPYC), summing to 1.9 min.", "HSE06 single point with band energies (10 atoms, 24 k-points, bands at 4 k-points, cell with vacuum): 25 s on 32 vCPUs (AMD EPYC).", "HSE06 single point with band energies (10 atoms, 48 k-points, bands at 5 k-points): 34 s on 16 vCPUs (AMD EPYC).", "Together these used 52 vCPU-minutes."]}}